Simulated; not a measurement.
{"formula": "Sc3Pd12Sn", "space_group": "P4/mmm", "property": "vacancy", "of": {"defect": "Sn vacancy", "charge": 0}, "method": {"name": "r²SCAN supercell, relaxed in a fixed cell", "program": "dft", "known_error": "In 25 pure metals the vacancy's energy was 0.3 eV from the measured one on average and up to 1.1 eV off; no alloy or metallic compound was checked, and of magnetic compounds only two oxides, whose O vacancies were 0.3 and 0.9 eV too high."}, "notes": ["It is in a supercell of 80 atoms that repeats every 8.9 Å.", "In the compound the chemical potential of Sn is at most its element's, and wherever it is lower, the vacancy costs less by as much.", "The values leave out spin–orbit coupling."], "values": {"formation_energy_with_its_atom_put_in_its_element_eV": 3.22, "the_same_with_no_atom_moved_eV": 3.28, "element_as": "grey Sn (space group Fd-3m)", "change_of_net_moment_muB": 0.0}, "structure": {"cell": {"a": 3.985, "c": 15.897}, "sites": [["Sc", "1a", 0, 0, 0], ["Sc", "2g", 0, 0, 0.2486], ["Pd", "1c", 0.5, 0.5, 0], ["Pd", "1d", 0.5, 0.5, 0.5], ["Pd", "2h", 0.5, 0.5, 0.25], ["Pd", "4i", 0, 0.5, 0.1246], ["Pd", "4i", 0, 0.5, 0.3742], ["Sn", "1b", 0, 0, 0.5]], "relaxed_in": "r²SCAN", "starting_structure": "a calculated one from the Alexandria database"}, "ground_state": {"method": "r²SCAN", "program": "dft", "energy_above_hull_meV_per_atom": 0, "magnetic_order": "none"}, "notes_on_the_results": {"notes": ["Relaxing moves the nearest atoms: 12 Pd by 0.01 Å inwards on average.", "A learned potential (PET-OMat) gave DFT its first guess, and found no other low minimum by pushing the atoms around this vacancy."]}, "run_times": {"this_property": ["The learned potential PET-OMat, relaxations of a supercell with a vacancy (79 atoms, 1 defect position): 42 s on 16 vCPUs (AMD EPYC).", "r²SCAN relaxation in a fixed cell, 2 runs (18 k-points, 4 steps): 79 s (79 atoms) and 85 s (80 atoms) on 16 vCPUs (AMD EPYC).", "r²SCAN single point, 5 runs: from 59 s (79 atoms, 18 k-points) to 5.4 min (79 atoms, 120 k-points) on 16 vCPUs (AMD EPYC), summing to 12 min.", "r²SCAN single point (16 atoms, 90 k-points): 24 s on 4 vCPUs (AMD EPYC).", "Together these used 4.2 vCPU-hours.", "Its runs, timed or not, include those on the perfect crystal, but not any shared ones behind its element's energy."]}}